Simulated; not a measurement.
{"formula": "InGeO3", "space_group": "C2/c", "property": "electronic permittivity and Born charges", "method": {"name": "HSE06 perturbation theory, with the ions held, on the structure from r²SCAN", "program": "dft", "known_error": "In our tests of HSE06 on 19 crystals without moments, the electronic permittivity was typically 2% from the measured one, and at worst 35% too low."}, "notes": ["The indices and the reflectance, at normal incidence, hold well below the gap and above the vibrations, and the polarisability is by Clausius and Mossotti's relation. A single permittivity is a mean over directions, and the single index and the reflectance follow from the mean electronic permittivity. The principal indices are listed lowest first, and the birefringence is their spread.", "Tensors have x along a and y in the plane of a and b, and a Born tensor is that of the atom at its site's listed position, with a row for each direction of the field. An element's sites are numbered in the structure's order.", "The remaining notes are on the crystal's structure and ground state.", "The gap of an oxide of Zn, Cd, In or tetravalent Sn in r²SCAN is often half the real one."], "caution": "Some of these results are doubtful; see the notes after them.", "values": {"electronic_permittivity": 4.11, "refractive_index": 2.03, "principal_refractive_indices": [2.003, 2.02, 2.056], "birefringence": 0.052, "reflectance_below_the_gap": 0.115, "electronic_polarisability_Å3_per_formula_unit": 8.38, "electronic_permittivity_tensor": [[4.04, 0, 0.07], [0, 4.08, 0], [0.07, 0, 4.2]], "born_charges_e": [{"site": "In1", "mean": 3.71, "tensor": [[3.49, 0, 0.05], [0, 3.92, 0], [0.01, 0, 3.71]]}, {"site": "In2", "mean": 2.05, "tensor": [[1.74, 0, 0.21], [0, 2.36, 0], [0.26, 0, 2.04]]}, {"site": "Ge", "mean": 3.61, "tensor": [[3.66, 0.17, 0.1], [-0.31, 3.39, 0], [0.09, 0.05, 3.77]]}, {"site": "O1", "mean": -2.14, "tensor": [[-2.56, -0.09, -0.22], [-0.08, -2.04, 0.13], [-0.2, 0, -1.83]]}, {"site": "O2", "mean": -2.22, "tensor": [[-1.79, 0.18, 0.26], [0.25, -2.16, -0.35], [0.29, -0.33, -2.72]]}, {"site": "O3", "mean": -2.12, "tensor": [[-1.92, -0.63, -0.27], [-0.51, -2.33, 0.05], [-0.32, 0.03, -2.1]]}]}, "structure": {"cell": {"a": 10.461, "b": 9.669, "c": 5.635, "beta": 104.34}, "sites": [["In", "4e", 0, 0.1067, 0.25], ["In", "4e", 0, 0.6884, 0.25], ["Ge", "8f", 0.2173, 0.4111, 0.3027], ["O", "8f", 0.1118, 0.0614, 0.6218], ["O", "8f", 0.1491, 0.491, 0.5289], ["O", "8f", 0.1563, 0.2464, 0.2383]], "relaxed_in": "r²SCAN", "starting_structure": "a calculated one from the Open Quantum Materials Database"}, "ground_state": {"method": "r²SCAN", "program": "dft", "energy_above_hull_meV_per_atom": 134, "magnetic_order": "none"}, "notes_on_the_results": {"notes": ["The structure's stability wasn't tested in HSE06. In r²SCAN a vibration at Γ is imaginary, at 34i cm⁻¹."]}, "run_times": {"this_property": ["HSE06 single point (20 atoms, 18 k-points): 23 s on 16 vCPUs (Intel Xeon).", "HSE06 DFPT permittivity and Born charges with their ground state (20 atoms, 18 k-points, further k-points of its own for the field's response): 5.5 min on 16 vCPUs (Intel Xeon).", "Together these used 93 vCPU-minutes."]}}